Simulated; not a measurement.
{"formula": "Ba4Ag2N", "space_group": "P2_1/m", "property": "orbital make-up of the electronic states", "method": {"name": "r²SCAN, with Löwdin's projections of the states", "program": "our DFT code", "known_error": "In our tests on 61 crystals, our DFT code and VASP agreed within 0.05 eV on a centre and 1 point on a share nine times in ten, but another choice of orbitals often changes a share by 10 to 60% of itself, and typically moves a centre by 0.1 eV, or by 0.3 for an early metal's d and 0.7 for a metal's p."}, "notes": ["Our DFT code projects the states on free atoms' orbitals, made orthogonal by Löwdin's method, and our own script averages over energy, so counts and shares are approximate."], "caution": "Some of these results are doubtful; see the notes after them.", "values": {"filled_shells": null, "shares_at_the_fermi_level_percent": null}, "structure": {"cell": {"a": 7.866, "b": 7.935, "c": 9.445, "beta": 107.34}, "sites": [["Ba", "2e", 0.0727, 0.25, 0.3653], ["Ba", "2e", 0.0906, 0.25, 0.9274], ["Ba", "4f", 0.4717, 0.0124, 0.25], ["Ag", "2e", 0.7173, 0.25, 0.0547], ["Ag", "2e", 0.7518, 0.25, 0.5615], ["N", "2e", 0.2614, 0.25, 0.1949]], "relaxed_in": "r²SCAN", "starting_structure": "a calculated one from the Alexandria database"}, "ground_state": {"method": "r²SCAN", "program": "our DFT code", "energy_above_hull_meV_per_atom": 69, "magnetic_order": "ferromagnetic", "kind_of_order_is_decided_in_this_method": false}, "notes_on_the_results": {"notes": ["A run for this analysis departs from the ground state's: a moment differs by 0.32 μB. So one of the two isn't converged, or they are in different states. For that reason its figures, which follow, don't count as the crystal's values. Filled states per atom, of the shells that this analysis covers, with their centre, and in brackets their mean energies around the 10% and the 90% mark: Ba 5p, 6.0 electrons at −14.01 eV (−14.54 to −13.26); Ag 4d, 9.9 electrons at −4.76 eV (−4.89 to −4.65); N 2p, 4.7 electrons at −1.90 eV (−2.21 to −1.58). Energies are from the Fermi level, and states are counted down to −12 eV, or −17 for Ba 5p. A shell may have gaps between its marks, and a little weight in a distant band can pull either one far out.", "A run for this analysis departs from the ground state's: a moment differs by 0.32 μB. So one of the two isn't converged, or they are in different states. For that reason its figures, which follow, don't count as the crystal's values. States at the Fermi level, per eV and per atom of each element: Ba 5d 0.571, Ag 4d 0.010 and N 2p 0.189. So the states there are 56% Ba 5d, 1% Ag 4d, 5% N 2p and 39% in other orbitals. The d shell of Ba is wide enough to take in part of its neighbours' states, so its share can be too high. All the states, of both spins, per eV and atom: 0.579 at the Fermi level. Below it they average 0.865 over 0.3 eV and 0.285 over 1.5 eV, and above it 0.454 and 0.887. Within 1.5 eV of the Fermi level, and averaged over about 0.1 eV, that density is highest (1.55) at +0.85 eV, and stays above half of that from +0.38 to +1.18 eV. Unaveraged, it is under 0.002, as in a gap or a very light band, from about −1.52 to −0.92 eV.", "The remaining notes are on the crystal's structure and ground state.", "The magnetic order is undecided, since no order with opposed spins was tried. DFT often gives a metal weak moments that the real one lacks, so this one's may not be real."]}, "run_times": {"this_property": ["Our DFT code, r²SCAN single point with density of states, 4 runs (14 atoms, 648-point k-mesh for the density of states, spin-polarised): from 4.2 min (294 k-points) to 5.6 min (100 k-points) on 16 vCPUs, summing to 20 min.", "Of these, the runs added for the analysis of the shells (methods run: r²SCAN) used 2.3 vCPU-hours.", "Of these, the runs added for the analysis of the Fermi level (methods run: r²SCAN) used 3.0 vCPU-hours.", "A calculation may also rest on runs that weren't added for it."]}}